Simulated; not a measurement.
{"property": "hyperfine couplings of a paramagnetic defect, as ESR and ENDOR would see them", "host": "Hf₀.₅Zr₀.₅O₂ in hafnia's polar orthorhombic form, with Hf and Zr in alternate (001) planes", "formula": "HfZrO4", "defect": "Al on a site of Hf next to Ga on a site of Hf", "symbol": "Al_Hf–Ga_Hf", "charge": -1, "spin_S": "1/2", "method": "Every coupling is calculated by DFT, and not measured, in the plane-wave PAW program VASP 6.6.1 (a patched build), with the tensors as in Szász, Hornos, Marsman and Gali (Phys. Rev. B 88, 075202). Each is under its method's name: the screened hybrid HSE06; DD-PBE0, an unscreened hybrid with a share of 1/ε∞ = 0.205 of exact exchange (with ε∞ from r²SCAN in our DFT code); the meta-GGA r²SCAN; or the GGA PBEsol. With less exact exchange a trapped carrier tends to spread further. The cell has 144 sites, on r²SCAN's lattice from our DFT code, with the Γ point alone, a cutoff of 405 eV and the PAW files Al_GW, Ga_d_GW, Hf_sv, O and Zr_sv_GW. The starting structure and the spin came from an earlier search over sites, shapes and spins, in r²SCAN and HSE06 in our DFT code. HSE06 relaxed it at that spin, aiming at forces under 0.05 eV/Å. Each method was then made self-consistent at that one structure and spin, from HSE06's orbitals. The contact term includes VASP's perturbative term for the core's polarisation at O, which VASP finds with a GGA's potential in every method. It leaves out the frozen core's polarisation at Al, Ga, Hf and Zr. No quadrupole coupling is given for Hf, as the field gradient there depends too much on the PAW file or on spin–orbit coupling. The calculation is scalar-relativistic, with no spin–orbit coupling, and so has no g shift and no orbital term. It has no vibrations either. Nuclear spins, moments and abundances are from EasySpin's table, after Stone (IAEA INDC(NDS)-0658 and 0650).", "lab_check": "For nuclei other than transition-metal guests' own, the method passed its check against 73 measured couplings of 45 centres: HSE06's median error in a coupling's size was 7%, with 65 within 30%. DD-PBE0's was 7%, r²SCAN's 10% and PBEsol's 19%. HSE06's median error in 16 measured quadrupole couplings' sizes was 8%, and 58 of 71 centres had the point group of their source's model. Signs weren't checked, and many of the measured values were read from abstracts or from others' tables. Another 8 measured centres have no finished calculation.", "known_error": "In tests in HSE06 on a few centres, the largest coupling of the atom with the most spin changed by up to 7% in a cell twice as large (5 centres, in SiC, AlN, Si₃N₄ and HfO₂), by up to 3% with a higher cutoff and finer grids (9 centres), and by under 1% when relaxed further (10). In the first two of those tests, weaker couplings changed by up to 11% and 6%. All of those were at the Γ point. For five more centres in smaller cells of InGaZnO₄, In₂O₃ and ZnO, three of them at a mean-value point, the higher cutoff and finer grids changed none by over 4%. In narrower gaps the spin reaches further, and the errors are larger: for Se⁺ in Si, in PBEsol, 512 sites on a mesh changed the nearest Si's coupling by about 20%, and a weaker one by over a factor of two. Each PAW file was tested on a few small radicals or free ions, against all-electron X2C in PySCF in the same functional, with the coupling's operator by our own code. Each isotope below has VASP's error in a for the worst test with s-like spin, and for the worst with pure p or d spin, whose a comes from polarisation alone, where there was such a test. Those errors are percentages of the all-electron HSE06 value, and a positive one lies on the side away from zero. With p or d spin, much of r²SCAN's and PBEsol's difference from HSE06 in a is this error in the core's treatment, so b and the atoms' spins compare the functionals more fairly. The field gradients weren't tested in that way. Quadrupole couplings of B, Zn, Ga, Ge and In may be somewhat off. Searching 61 defects again, with three times the random moves, found a lower state at 7 of their 183 stable charges (4%).", "definitions": "Couplings are for H = S·A·I, with the state's whole spin S, and include the sign of the isotope's magnetic moment. The isotropic part a is the contact term. The axial part b is half of the dipolar principal value of largest size, so an axial tensor has a + 2b along its axis and a − b across it. At g = 2, 28.0 MHz splits a line by 1 mT. Vzz is the electric field gradient's principal value of largest size, and η is |Vxx − Vyy|/|Vzz|. In the methods other than HSE06, b and Vzz are from the principal values whose axes lie nearest to HSE06's. An atom's spin is the net spin, in electrons, of all the space that is nearer to it than to any other atom, so a vacancy's is shared among its neighbours. The parts by angular momentum are those within its PAW sphere, which misses much of a diffuse orbital and can take in some of a neighbour's. Places are in Å from the defect's middle. They and the axes are in the Cartesian frame of the primitive cell below. A small v is a vacancy.", "notes": ["In the search this charge was never the lowest, at any Fermi level in the gap, so it would be seen only out of equilibrium, as after light or irradiation.", "The quadrupole coupling of Al may be somewhat too small, through its PAW file.", "A small a of Zr is rough, and wasn't used in finding the point group. The couplings were calculated with VASP's fine grid doubled. "], "structure_in_HSE06": {"in_words": "One Al lies 0.36 Å from a 7-fold site of Hf, with 6 O at 1.85 to 2.04 Å. One Ga lies on a 7-fold site of Hf, with 5 O at 1.90 to 2.35 Å. Those two atoms are 4.03 Å apart.", "atoms_as_element_x_y_z_spin": ["Al 1.49 -1.36 0.05 -0.01", "Ga -1.49 1.36 -0.05 0.00", "O 0.70 -0.04 -0.99 0.73", "O -2.21 -0.17 -0.91 0.02", "O 1.80 -0.30 1.61 0.00", "O -2.75 2.38 0.98 0.00", "O 2.56 -2.60 1.07 0.00", "O 0.01 -2.27 0.91 0.00", "O -0.84 0.43 1.54 0.00", "O -0.48 2.44 -1.34 0.00", "O 2.20 -2.58 -1.39 0.00", "O 2.91 -0.24 -0.88 0.24", "O -0.09 2.82 1.15 0.00", "O -3.15 2.55 -1.57 0.00", "O -0.54 -2.49 -1.62 0.01"]}, "spin_on_all_atoms_by_element": {"HSE06": {"Al": -0.01, "Ga": 0.0, "Hf": 0.0, "O": 1.02, "Zr": -0.01}, "DD-PBE0": {"Al": -0.01, "Ga": 0.0, "Hf": 0.0, "O": 1.02, "Zr": -0.01}, "r²SCAN": {"Al": -0.01, "Ga": 0.0, "Hf": 0.0, "O": 1.02, "Zr": -0.01}, "PBEsol": {"Al": -0.01, "Ga": 0.0, "Hf": 0.0, "O": 1.01, "Zr": -0.01}}, "isotopes": {"²⁷Al": {"I": "5/2", "γ/2π_MHz/T": 11.103, "Q_barn": 0.1466, "natural_abundance_percent": 100.0, "tests_on_radicals": {"with s-like spin": {"all_electron_a_in_HSE06_MHz": 640, "VASP's_error_percent": {"HSE06": -1, "r²SCAN": -5, "PBEsol": 0}}, "with pure p spin": {"all_electron_a_in_HSE06_MHz": -118, "VASP's_error_percent": {"HSE06": 4, "r²SCAN": 11, "PBEsol": -4}}, "VASP's_error_in_b_in_HSE06_percent": 0}}, "⁶⁹Ga": {"I": "3/2", "γ/2π_MHz/T": 10.248, "Q_barn": 0.171, "natural_abundance_percent": 60.108, "tests_on_radicals": {"with s-like spin": {"all_electron_a_in_HSE06_MHz": 1783, "VASP's_error_percent": {"HSE06": -1, "r²SCAN": -3, "PBEsol": 0}}, "with pure p spin": {"all_electron_a_in_HSE06_MHz": -310, "VASP's_error_percent": {"HSE06": 22, "r²SCAN": 31, "PBEsol": 5}}, "VASP's_error_in_b_in_HSE06_percent": -2}}, "¹⁷O": {"I": "5/2", "γ/2π_MHz/T": -5.774, "Q_barn": -0.0256, "natural_abundance_percent": 0.038, "tests_on_radicals": {"with s-like spin": {"all_electron_a_in_HSE06_MHz": -275, "VASP's_error_percent": {"HSE06": 3, "r²SCAN": 15, "PBEsol": 6}}, "with pure p spin": {"all_electron_a_in_HSE06_MHz": -58.8, "VASP's_error_percent": {"HSE06": 5, "r²SCAN": 69, "PBEsol": 19}}, "VASP's_error_in_b_in_HSE06_percent": 2}}, "¹⁷⁷Hf": {"I": "7/2", "γ/2π_MHz/T": 1.728, "Q_barn": 3.37, "natural_abundance_percent": 18.6, "tests_on_radicals": {"with pure d spin": "none", "with s-like spin": {"all_electron_a_in_HSE06_MHz": 511, "VASP's_error_percent": {"HSE06": 10, "r²SCAN": 10, "PBEsol": 12}}, "VASP's_error_in_b_in_HSE06_percent": -7}}, "⁹¹Zr": {"I": "5/2", "γ/2π_MHz/T": -3.975, "Q_barn": -0.176, "natural_abundance_percent": 11.22, "tests_on_radicals": {"with pure d spin": {"all_electron_a_in_HSE06_MHz": 241, "VASP's_error_percent": {"HSE06": 16, "r²SCAN": 58}}, "with s-like spin": {"all_electron_a_in_HSE06_MHz": -255, "VASP's_error_percent": {"HSE06": -12, "r²SCAN": -9, "PBEsol": -10}}, "VASP's_error_in_b_in_HSE06_percent": 0}}}, "about_the_shells": "No symmetry was imposed on the runs. The approximate point group has those of the crystal's operations that keep the nearby atoms within 0.07 Å (0.2 Å in a flexible network, if its bonds match), and the main spins and their couplings within 15%, in HSE06 or on a mesh if one was run. Spins and tensors are averaged over it, since the supercell and its k-point often have less symmetry than the defect. Where they split like nuclei by more than that, the group found is too low. A shell is the nuclei of one element that lie about as far from the defect's middle and whose principal values match within about 5% of the largest, by symmetry or by chance. Its values are their mean, and its place, neighbours and axis are those of one of them. Only the defect's own atoms, those with the most spin and the most strongly coupled are given, and none that lies nearly as close to the defect's image in the next cell. The values are for one frozen structure, whose spin can be gathered on fewer atoms than ESR finds. A real centre that hops or tunnels between like distortions shows their average, and one on another of the host's sites may differ.", "approximate_point_group": "C1", "shells": [{"nucleus": "²⁷Al", "count": 1, "role": "the defect's own", "place_Å": "1.49 -1.36 0.05", "from_the_nearest_atom_with_the_most_spin_Å": 1.85, "neighbours": "6 O at 1.85 to 2.04 Å", "spin_on_each_atom": {"HSE06": -0.009, "DD-PBE0": -0.009, "r²SCAN": -0.009, "PBEsol": -0.007}, "spin_in_its_sphere_in_HSE06": {"s": -0.004, "p": -0.005, "d": -0.001}, "isotropic_a_MHz": {"HSE06": -31.0, "DD-PBE0": -30.0, "r²SCAN": -28.4, "PBEsol": -25.6}, "axial_b_MHz": {"HSE06": 1.32, "DD-PBE0": 1.31, "r²SCAN": 1.14, "PBEsol": 1.18}, "principal_values_in_HSE06_MHz": [-32.4, -32.3, -28.4], "axis_of_b_in_HSE06": "-0.40 0.76 -0.51", "quadrupole_coupling_eQVzz/h_MHz": {"HSE06": -6.14, "DD-PBE0": -6.19, "r²SCAN": -6.08, "PBEsol": -6.49}, "η_in_HSE06": 0.5}, {"nucleus": "⁶⁹Ga", "count": 1, "role": "the defect's own", "place_Å": "-1.49 1.36 -0.05", "from_the_nearest_atom_with_the_most_spin_Å": 2.76, "neighbours": "4 O at 1.90 to 1.96 Å", "spin_on_each_atom": {"HSE06": -0.001, "DD-PBE0": -0.001, "r²SCAN": -0.001, "PBEsol": -0.001}, "spin_in_its_sphere_in_HSE06": {"s": -0.001, "p": -0.001}, "isotropic_a_MHz": {"HSE06": -14.5, "DD-PBE0": -14.2, "r²SCAN": -14.9, "PBEsol": -11.8}, "axial_b_MHz": {"HSE06": 0.47, "DD-PBE0": 0.46, "r²SCAN": 0.39, "PBEsol": 0.42}, "principal_values_in_HSE06_MHz": [-15.1, -14.9, -13.6], "axis_of_b_in_HSE06": "0.92 -0.32 -0.25", "quadrupole_coupling_eQVzz/h_MHz": {"HSE06": 23.8, "DD-PBE0": 23.7, "r²SCAN": 23.3, "PBEsol": 22.7}, "η_in_HSE06": 0.23}, {"nucleus": "¹⁷O", "count": 1, "role": "the one with the most spin in HSE06", "place_Å": "0.70 -0.04 -0.99", "neighbours": "1 Al at 1.85 Å and 1 Zr at 2.22 Å", "spin_on_each_atom": {"HSE06": 0.727, "DD-PBE0": 0.709, "r²SCAN": 0.683, "PBEsol": 0.605}, "spin_in_its_sphere_in_HSE06": {"s": 0.011, "p": 0.602}, "isotropic_a_MHz": {"HSE06": -48.2, "DD-PBE0": -43.7, "r²SCAN": -89.2, "PBEsol": -28.7}, "core's_part_of_a_in_HSE06_MHz": 96.8, "axial_b_MHz": {"HSE06": -113, "DD-PBE0": -110, "r²SCAN": -107, "PBEsol": -92.2}, "principal_values_in_HSE06_MHz": [-274, 64.8, 64.2], "axis_of_b_in_HSE06": "0.99 0.12 -0.04", "quadrupole_coupling_eQVzz/h_MHz": {"HSE06": -12.0, "DD-PBE0": -11.7, "r²SCAN": -11.1, "PBEsol": -9.3}, "η_in_HSE06": 0.5}, {"nucleus": "¹⁷O", "count": 1, "place_Å": "2.91 -0.24 -0.88", "from_the_nearest_atom_with_the_most_spin_Å": 2.23, "neighbours": "1 Al at 2.04 Å, 1 Hf at 2.05 Å, 1 Zr at 2.18 Å and 1 O at 2.23 Å", "spin_on_each_atom": {"HSE06": 0.243, "DD-PBE0": 0.253, "r²SCAN": 0.262, "PBEsol": 0.289}, "spin_in_its_sphere_in_HSE06": {"s": 0.01, "p": 0.211}, "isotropic_a_MHz": {"HSE06": -66.3, "DD-PBE0": -63.4, "r²SCAN": -75.6, "PBEsol": -50.1}, "core's_part_of_a_in_HSE06_MHz": 34.5, "axial_b_MHz": {"HSE06": -40.6, "DD-PBE0": -41.9, "r²SCAN": -43.2, "PBEsol": -45.4}, "principal_values_in_HSE06_MHz": [-147, -26.2, -25.2], "axis_of_b_in_HSE06": "0.96 -0.23 0.13", "quadrupole_coupling_eQVzz/h_MHz": {"HSE06": -2.79, "DD-PBE0": -2.98, "r²SCAN": -3.1, "PBEsol": -3.61}, "η_in_HSE06": 0.43}, {"nucleus": "¹⁷O", "count": 1, "place_Å": "-2.21 -0.17 -0.91", "from_the_nearest_atom_with_the_most_spin_Å": 2.91, "neighbours": "1 Ga at 1.90 Å, 1 Zr at 2.16 Å and 1 Hf at 2.22 Å", "spin_on_each_atom": {"HSE06": 0.022, "DD-PBE0": 0.024, "r²SCAN": 0.029, "PBEsol": 0.037}, "spin_in_its_sphere_in_HSE06": {"s": 0.001, "p": 0.02}, "isotropic_a_MHz": {"HSE06": -4.77, "DD-PBE0": -4.53, "r²SCAN": -6.37, "PBEsol": -3.86}, "core's_part_of_a_in_HSE06_MHz": 3.34, "axial_b_MHz": {"HSE06": -4.21, "DD-PBE0": -4.38, "r²SCAN": -5.25, "PBEsol": -6.11}, "principal_values_in_HSE06_MHz": [-13.2, -0.63, -0.5], "axis_of_b_in_HSE06": "1.00 0.00 0.05", "quadrupole_coupling_eQVzz/h_MHz": {"HSE06": -4.06, "DD-PBE0": -4.04, "r²SCAN": -3.86, "PBEsol": -3.83}, "η_in_HSE06": 0.69}, {"nucleus": "¹⁷⁷Hf", "count": 1, "place_Å": "3.87 1.43 -0.18", "from_the_nearest_atom_with_the_most_spin_Å": 3.59, "neighbours": "7 O at 2.05 to 2.30 Å", "spin_on_each_atom": {"HSE06": 0.0, "DD-PBE0": 0.001, "r²SCAN": 0.001, "PBEsol": 0.002}, "spin_in_its_sphere_in_HSE06": {"d": 0.001}, "isotropic_a_MHz": {"HSE06": -7.33, "DD-PBE0": -7.4, "r²SCAN": -9.09, "PBEsol": -9.05}, "axial_b_MHz": {"HSE06": 0.5, "DD-PBE0": 0.52, "r²SCAN": 0.49, "PBEsol": 0.53}, "principal_values_in_HSE06_MHz": [-7.84, -7.81, -6.33], "axis_of_b_in_HSE06": "-0.27 0.95 0.15"}, {"nucleus": "⁹¹Zr", "count": 1, "place_Å": "0.92 1.35 -2.71", "from_the_nearest_atom_with_the_most_spin_Å": 2.22, "neighbours": "7 O at 2.02 to 2.31 Å", "spin_on_each_atom": {"HSE06": -0.008, "DD-PBE0": -0.007, "r²SCAN": -0.008, "PBEsol": -0.006}, "spin_in_its_sphere_in_HSE06": {"s": -0.002, "d": -0.006}, "isotropic_a_MHz": {"HSE06": 6.47, "DD-PBE0": 6.27, "r²SCAN": 5.67, "PBEsol": 4.55}, "axial_b_MHz": {"HSE06": -0.52, "DD-PBE0": -0.52, "r²SCAN": -0.54, "PBEsol": -0.55}, "principal_values_in_HSE06_MHz": [7.28, 6.69, 5.44], "axis_of_b_in_HSE06": "0.51 -0.47 0.72", "quadrupole_coupling_eQVzz/h_MHz": {"HSE06": -33.9, "DD-PBE0": -33.5, "r²SCAN": -31.9, "PBEsol": -31.1}, "η_in_HSE06": 0.9}, {"nucleus": "⁹¹Zr", "count": 1, "place_Å": "3.49 -1.29 -2.70", "from_the_nearest_atom_with_the_most_spin_Å": 3.5, "neighbours": "7 O at 2.05 to 2.34 Å", "spin_on_each_atom": {"HSE06": -0.001, "DD-PBE0": -0.001, "r²SCAN": -0.001, "PBEsol": 0.0}, "spin_in_its_sphere_in_HSE06": {"s": -0.001, "d": -0.001}, "isotropic_a_MHz": {"HSE06": 3.03, "DD-PBE0": 3.11, "r²SCAN": 3.24, "PBEsol": 3.78}, "axial_b_MHz": {"HSE06": -0.34, "DD-PBE0": -0.37, "r²SCAN": -0.4, "PBEsol": -0.46}, "principal_values_in_HSE06_MHz": [3.57, 3.19, 2.35], "axis_of_b_in_HSE06": "0.39 0.32 0.86", "quadrupole_coupling_eQVzz/h_MHz": {"HSE06": -26.0, "DD-PBE0": -26.0, "r²SCAN": -25.2, "PBEsol": -25.7}, "η_in_HSE06": 0.75}], "agreement_between_methods": {"about": "Each is against HSE06. The overlap is 1 − Σ|s − s′|/Σ(|s| + |s′|) over all atoms, and is 1 where their spins are the same. The counts and the mean are over the shells above that have a principal value of 5 MHz or more in HSE06, and the mean is of the changes' sizes, in the principal value whose axis lies nearest to that of HSE06's largest. DD-PBE0 has nearly HSE06's share of exact exchange in this host, so their agreement is little test.", "DD-PBE0": {"overlap_of_the_atoms'_spins": 0.98, "shells_with_the_same_sign_of_a": "7 of 7", "same_strongest_shell": true, "mean_change_in_the_largest_principal_value_percent": 2}, "r²SCAN": {"overlap_of_the_atoms'_spins": 0.96, "shells_with_the_same_sign_of_a": "7 of 7", "same_strongest_shell": true, "mean_change_in_the_largest_principal_value_percent": 13}, "PBEsol": {"overlap_of_the_atoms'_spins": 0.88, "shells_with_the_same_sign_of_a": "7 of 7", "same_strongest_shell": true, "mean_change_in_the_largest_principal_value_percent": 19}}, "host_crystal": {"space_group": "Pc", "primitive_cell_Å": ["0.0000 5.0511 0.0000", "-0.0077 0.0000 5.0781", "5.2654 0.0000 -0.0080"], "supercell_matrix": [[-2, 1, -1], [1, -2, -1], [-1, -2, 1]], "nearest_image_Å": 12.5}, "run_times": ["a rough start in PBEsol or PBEsol+U, an HSE06 relaxation, and the couplings in HSE06 and then in the three other methods, in VASP (144 atoms): 8,936 s on 16 vCPUs (Intel Xeon)."]}